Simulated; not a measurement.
{"formula": "K2Hg3Sn2S8", "space_group": "Aea2", "property": "electric field gradients and quadrupole couplings", "method": {"name": "r²SCAN+rVV10", "program": "dft", "known_error": "These runs use's own PAW data, which differ from the ground state's."}, "notes": ["The gradients are for atoms at rest. Vzz is the tensor's principal value of largest size. A coupling is the size of eQVzz/h, for the isotope's tabulated quadrupole moment Q (Stone, IAEA, INDC(NDS)-0833, 2021). A site's number counts its element's sites in the structure's order.", "Spin–orbit coupling is left out, which can move the gradients at and beside Hg and Sn. In our tests it moved some heavy elements' by next to nothing, and Bi's in Bi₂Se₃ by over half.", "The remaining notes are on the crystal's structure and ground state.", "The gap in r²SCAN+rVV10 is typically 20 to 30% too narrow, by our tests."], "caution": "Some of these results are doubtful; see the notes after them.", "structure": {"cell": {"a": 19.596, "b": 9.959, "c": 8.32}, "sites": [["K", "8b", 0.1203, 0.213, 0], ["Hg", "4a", 0, 0, 0.3497], ["Hg", "8b", 0.2448, 0.4648, 0.1837], ["Sn", "8b", 0.1315, 0.2188, 0.5017], ["S", "8b", 0.0275, 0.2308, 0.3432], ["S", "8b", 0.124, 0.0163, 0.6608], ["S", "8b", 0.1331, 0.4212, 0.6614], ["S", "8b", 0.2308, 0.2158, 0.343]], "relaxed_in": "r²SCAN+rVV10", "starting_structure": "a measured one from the Crystallography Open Database"}, "values": {"sites": {"K": {"Vzz_1e21_V_per_m2": -0.57, "asymmetry": 0.74, "isotope": "39K", "quadrupole_coupling_size_MHz": 0.83, "highest_NQR_line_MHz": 0.451}, "Hg1": {"Vzz_1e21_V_per_m2": -67.8, "asymmetry": 0.08, "Vzz_axis": "towards a neighbouring S", "isotope": "201Hg", "quadrupole_coupling_size_MHz": 634, "highest_NQR_line_MHz": 317}, "Hg2": {"Vzz_1e21_V_per_m2": -47.0, "asymmetry": 0.49, "Vzz_axis": "towards a neighbouring S", "isotope": "201Hg", "quadrupole_coupling_size_MHz": 440, "highest_NQR_line_MHz": 229}, "Sn": {"Vzz_1e21_V_per_m2": -5.74, "asymmetry": 0.88}, "S1": {"Vzz_1e21_V_per_m2": -15.9, "asymmetry": 0.42, "isotope": "33S", "quadrupole_coupling_size_MHz": 26.7, "highest_NQR_line_MHz": 13.7}, "S2": {"Vzz_1e21_V_per_m2": -15.1, "asymmetry": 0.5, "isotope": "33S", "quadrupole_coupling_size_MHz": 25.4, "highest_NQR_line_MHz": 13.2}, "S3": {"Vzz_1e21_V_per_m2": -15.2, "asymmetry": 0.52, "isotope": "33S", "quadrupole_coupling_size_MHz": 25.4, "highest_NQR_line_MHz": 13.3}, "S4": {"Vzz_1e21_V_per_m2": 12.9, "asymmetry": 0.54, "isotope": "33S", "quadrupole_coupling_size_MHz": 21.7, "highest_NQR_line_MHz": 11.4}}}, "ground_state": {"method": "r²SCAN+rVV10", "program": "dft", "energy_above_hull_meV_per_atom": 1, "magnetic_order": "none"}, "notes_on_the_results": {"notes": ["We haven't compared a gradient at Hg1 and Hg2 with measurement, so the known error doesn't cover it.", "Where the asymmetry is near 1, Vzz's sign and axis say little."]}, "run_times": {"this_property": ["r²SCAN+rVV10 single point with electric field gradients (30 atoms, 50 k-points): 40 s on 4 vCPUs (Intel Xeon)."]}}